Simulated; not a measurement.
{"formula": "SrVF5", "space_group": "C2/c", "property": "effective masses", "method": {"name": "r²SCAN+U without spin–orbit coupling or phonons, as the bare bands' conductivity masses, averaged over each edge's carriers at 300 K", "program": "The DFT code and BoltzTraP2 26.3.1"}, "notes": ["A carrier's mass is the harmonic mean over directions.", "The distance to the next band is the least at one k-point, among the states within 0.1 eV of the edge.", "The moments are held in their order, which a real crystal may have lost at 300 K. Another order, even of nearly the same energy, can halve or double a heavy mass.", "Values are capped at 50 mₑ. A heavier mass is only rough, and the interpolation's noise can make it far too light.", "These masses can depend strongly on the U, and with the same U two codes differed by a quarter in one of our tests. Real carriers in such a crystal may hop as small polarons, which are left out.", "Coordinates of k are in the reciprocal axes of the conventional cell.", "The remaining notes are on the crystal's structure and ground state.", "In our tests on five chlorides and bromides, the gap in r²SCAN with a U was up to 1.5 eV too narrow. We have tested no fluoride, whose gap may be several eV too narrow.", "r²SCAN+U can choose the wrong magnetic order, or give one to a crystal that really has none."], "caution": "Some of these results are doubtful; see the notes after them.", "values": {"electron_mass_mₑ": 43, "electron_masses_by_direction_mₑ": {"along b": 28, "along a": 29, "normal to the ab plane": "over 50"}, "electron_density_of_states_mass_mₑ": 21, "effective_density_of_conduction_states_at_300_K_per_cm3": 2.4e+21, "conduction_bottom_at": "zone-boundary point k = (0.5, 0.5, 0)", "distance_to_the_next_conduction_band_of_its_spin_eV": 1.19, "hole_mass_mₑ": "over 50", "hole_masses_by_direction_mₑ": {"at 7° from a": "over 50", "along b": "over 50", "at 7° from the normal to the ab plane": "over 50"}, "hole_density_of_states_mass_mₑ": 40, "effective_density_of_valence_states_at_300_K_per_cm3": 6.4e+21, "valence_top_at": "zone-boundary point k = (0.5, 0.5, 0)", "distance_to_the_next_valence_band_of_its_spin_eV": 0.29}, "structure": {"cell": {"a": 9.391, "b": 6.699, "c": 7.906, "beta": 115.07}, "sites": [["Sr", "4e", 0, 0.4508, 0.25], ["V", "4a", 0, 0, 0], ["F", "4e", 0, 0.0709, 0.25], ["F", "8f", 0.0108, 0.2859, 0.9711], ["F", "8f", 0.2212, 0.0173, 0.6133]], "relaxed_in": "r²SCAN+U (U = 1 eV on V)", "starting_structure": "a calculated one from the Alexandria database"}, "ground_state": {"method": "r²SCAN+U", "program": "dft", "energy_above_hull_meV_per_atom": 21, "magnetic_order": "antiferromagnetic"}, "notes_on_the_results": {"notes": ["Electrons, whose edge lies at the zone-boundary point k = (0.5, 0.5, 0): 28.2 mₑ along b, 29.1 along a and 12000 normal to the ab plane, with a harmonic mean of 42.9. Their density-of-states mass, with all bands and valleys, is 20.7 mₑ. At the edge's own wavevector, the next band of its spin lies 1.30 eV higher. Among the states within 0.1 eV of the edge, that vertical distance falls to about 1.19 eV.", "The valence band comes within 0.02 eV of its top at the zone-boundary point k = (0.5, 0.5, 0) too.", "Holes, whose edge lies at the zone-boundary point k = (0.5, 0.5, 0): 650 mₑ at 7° from a, 1700 along b and 3700 at 7° from the normal to the ab plane, with a harmonic mean of 1200. Their band comes within 0.02 eV of that edge at the zone-boundary point k = (0.5, 0.5, 0), where the gap counts as direct. Their density-of-states mass, with all bands and valleys, is 40.3 mₑ. At the edge's own wavevector, the next band of its spin lies 0.33 eV lower. Among the states within 0.1 eV of the edge, that vertical distance falls to about 0.29 eV.", "The gap of these bands, 1.89 eV, is well under HSE06's, 3.67, but HSE06 can overstate the gaps of such compounds, so either may be the nearer.", "The remaining notes are on the crystal's structure and ground state.", "The crystal lies 21 meV per atom above another structure of this formula, a measured one (COD 1534687) in space group P2_1/c."], "on_the_method": {"known_error": "We have no test on magnets or on bands as narrow as its electrons' and holes', whose masses depend strongly on the functional and the U, and whose real carriers often hop as small polarons."}}, "run_times": {"this_property": ["r²SCAN+U single point with band energies, 4 runs (14 atoms, 196 k-points, spin-polarised): from 20 s (bands at 24 k-points) to 36 s (bands at 320 k-points) on 16 vCPUs (AMD EPYC), summing to 1.9 min.", "BoltzTraP2, band interpolation and Boltzmann transport (14 atoms, 6 bands, 123 irreducible k-points): 4 s on 4 vCPUs (AMD EPYC).", "Together these used 30 vCPU-minutes."]}}